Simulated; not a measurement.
{"formula": "Li6VCl8", "space_group": "Fm-3m", "property": "relaxed structure and formation energy", "method": {"name": "r²SCAN+U (U = 1 eV on V)", "program": "dft", "known_error": "On oxides and halides with a U in our tests, it missed measured formation enthalpies by 0.03 eV per atom and volumes by 1% on average. Its competing phases and elements may have used any of our builds. Put on one zero, their energies agreed within 0.13 meV per atom in nine of ten, but about one magnetic run in fifty ended in another state."}, "notes": ["A learned potential took the relaxation's first steps, and DFT finished it. No distortion of lower symmetry was looked for, except any that an order of spins or orbitals brings, so the crystal may be unstable against one.", "The hull is built from a list of measured and predicted phases of these elements, in the same method. Most of those were relaxed by a learned potential and then loosely by DFT, which in a few left the potential's cell as it was.", "The energies of the metals with a U, and of O₂, F₂ and Cl₂, each have a shift that is fitted to measured formation enthalpies.", "A label such as Cl1 counts that element's sites, in the structure's order.", "The formation energy is relative to bcc Li, V's fitted energy and Cl₂'s fitted energy.", "Our list of phases has no other structure of this formula, so none was compared.", "Its gap is called direct or indirect in the zone of the magnetic cell, which is twice as large as the crystal's primitive cell and folds its bands.", "In our tests on five chlorides and bromides, the gap in r²SCAN with a U was up to 1.5 eV too narrow.", "r²SCAN+U can choose the wrong magnetic order, or give one to a crystal that really has none."], "values": {"formation_energy_eV_per_atom": -1.971, "energy_above_hull_meV_per_atom": 0, "band_gap_eV": 3.44, "gap_is_direct": true, "least_direct_gap_eV": 3.44, "density_g_per_cm3": 2.31, "volume_Å3_per_atom": 18.0, "magnetic_order": "antiferromagnetic", "kind_of_order_is_decided_in_this_method": true, "net_moment_μB_per_formula_unit": 0.0, "dimensions_of_bonding": 3, "is_polar": false, "nearest_neighbours_Å": {"V–Cl": 2.49, "Li–Cl": 2.57}, "neighbours": {"Li": "6 Cl at 2.57 Å [LiCl₆ octahedron, angles 87 to 93°]", "V": "6 Cl at 2.49 Å [VCl₆ octahedron]", "Cl1": "6 Li at 2.57 Å", "Cl2": "1 V at 2.49 Å and 4 Li at 2.57 Å"}, "shortest_distances_of_other_pairs_Å": {"Li–Li": 3.63, "Li–V": 3.63}, "lowest_mixture_of_other_formulas": [{"formula": "LiCl", "space_group": "Fm-3m", "share_of_atoms": 0.8, "formation_energy_eV_per_atom": -2.059, "structure_is_from": "the Materials Project"}, {"formula": "VCl2", "space_group": "P-3m1", "share_of_atoms": 0.2, "formation_energy_eV_per_atom": -1.615, "structure_is_from": "the Materials Project"}], "energy_above_that_mixture_meV_per_atom": -1}, "measured": ["Measured at an unlisted temperature: a = 10.294 Å (Hanebali et al., Materials Research Bulletin 16, 887, 1981; COD 1524481). The relaxed volume is 1.0% smaller. In the measured cell, the relaxed fractional coordinates put every atom within 0.03 Å of its measured place.", "Measured: density 2.28 g/cm³ (powder).", "Measured: volume 18.18 Å³/atom (diffraction)."], "structure": {"cell": {"a": 10.26}, "sites": [["Li", "24d", 0, 0.25, 0.25], ["V", "4a", 0, 0, 0], ["Cl", "8c", 0.25, 0.25, 0.25], ["Cl", "24e", 0.2429, 0, 0]], "relaxed_in": "r²SCAN+U (U = 1 eV on V)", "before_relaxation": {"source": "a measured one from the Crystallography Open Database", "space_group": "Fm-3m", "cell": {"a": 10.294}, "sites": [["Li", "24d", 0, 0.25, 0.25], ["V", "4a", 0, 0, 0], ["Cl", "8c", 0.25, 0.25, 0.25], ["Cl", "24e", 0.245, 0, 0]]}}, "notes_on_the_results": {"notes": ["Through its 6 Cl, Li shares edges with 8 Li and 2 V, and corners with 6 Li (Li–Cl–Li 177 to 180°). Through its 6 Cl, V shares edges with 12 Li.", "The relaxed crystal is itself among the listed phases, one from the Materials Project, and the Materials Project or the COD lists a sample in its space group.", "The spins lie 7.3 Å or more apart and hardly couple, so they would be paramagnetic at all but the lowest temperatures.", "Occupations of the d shells' natural orbitals, out of 1 for each spin, with U = 1 eV on V: V, majority 0.99 × 3, 0.16 × 2 and minority 0.13 × 2, 0.03 × 3."]}, "run_times": {"relaxation_and_ground_state": ["r²SCAN+U single point, 5 runs (spin-polarised): from 6 s (15 atoms, 4×4×4 k-mesh, light settings) to 13 s (30 atoms, 32 k-points, light settings) on 4 vCPUs (AMD EPYC), summing to 46 s.", "r²SCAN+U single point, 2 runs (30 atoms, spin-polarised): 6 s (32 k-points, light settings) and 14 s (108 k-points) on 16 vCPUs (AMD EPYC).", "r²SCAN+U relaxation (15 atoms, 4×4×4 k-mesh, spin-polarised, 5 steps): 6 s on 16 vCPUs (AMD EPYC).", "r²SCAN+U single point (15 atoms, 4×4×4 k-mesh, light settings): 4 s on 4 vCPUs (AMD EPYC).", "r²SCAN+U single point with band energies, 2 runs (30 atoms, 108 k-points, spin-polarised): 16 s (bands at 3 k-points) and 22 s (bands at 29 k-points) on 16 vCPUs (AMD EPYC).", "Together these used 20 vCPU-minutes."]}}